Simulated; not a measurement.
{"formula": "Ba2TiSe5", "space_group": "P2_1/c", "property": "relaxed structure and formation energy", "method": {"name": "r²SCAN+rVV10", "program": "dft"}, "notes": ["A learned potential took the relaxation's first steps, and DFT finished it. No distortion of lower symmetry was looked for, except any that an order of spins or orbitals brings, so the crystal may be unstable against one.", "The hull is built from a list of measured and predicted phases of these elements, in the same method. Most of those were relaxed by a learned potential and then loosely by DFT, which in a few left the potential's cell as it was.", "In our tests the cohesive energies of 22 transition metals missed by 0.4 eV per atom on average, and a compound carries its elements' errors in proportion.", "A label such as Ba1 counts that element's sites, in the structure's order.", "The formation energy is relative to bcc Ba, ω-Ti (lower in r²SCAN+rVV10 than its usual form) and trigonal Se.", "Our list of phases has no other structure of this formula, so none was compared.", "The gap in r²SCAN+rVV10 is typically 20 to 30% too narrow, by our tests."], "values": {"formation_energy_eV_per_atom": -1.761, "energy_above_hull_meV_per_atom": 0, "cohesive_energy_eV_per_atom": 4.62, "band_gap_eV": 1.71, "gap_is_direct": false, "least_direct_gap_eV": 1.73, "density_g_per_cm3": 5.19, "volume_Å3_per_atom": 28.7, "magnetic_order": "none", "dimensions_of_bonding": 3, "is_polar": false, "nearest_neighbours_Å": {"Ti–Se": 2.36, "Se–Se": 2.43, "Ba–Se": 3.25}, "neighbours": {"Ba1": "9 Se at 3.25 to 3.54 Å [1 more Se at 4.09 Å]", "Ba2": "9 Se at 3.30 to 3.62 Å [1 more Se at 4.12 Å]", "Ti": "5 Se at 2.36 to 2.59 Å [distorted TiSe₅ square pyramid]", "Se1 and Se2": "1 Se at 2.43 Å, 1 Ti at 2.57 to 2.59 Å (Se–Se–Ti 61 to 62°) and 3 Ba at 3.25 to 3.50 Å", "Se3, Se4 and Se5": "1 Ti at 2.36 to 2.44 Å and 4 Ba at 3.30 to 3.62 Å"}, "shortest_distances_of_other_pairs_Å": {"Ba–Ti": 3.9}, "lowest_mixture_of_other_formulas": [{"formula": "Ba2TiSe4", "space_group": "P2_1/m", "share_of_atoms": 0.656, "formation_energy_eV_per_atom": -1.971, "structure_is_from": "Alexandria"}, {"formula": "BaSe3", "space_group": "P-42_1m", "share_of_atoms": 0.25, "formation_energy_eV_per_atom": -1.266, "structure_is_from": "the Materials Project"}, {"formula": "TiSe2", "space_group": "P-3m1", "share_of_atoms": 0.094, "formation_energy_eV_per_atom": -1.304, "structure_is_from": "the Materials Project"}], "energy_above_that_mixture_meV_per_atom": -28}, "structure": {"cell": {"a": 8.889, "b": 8.906, "c": 12.683, "beta": 113.83}, "sites": [["Ba", "4e", 0.0413, 0.1615, 0.3469], ["Ba", "4e", 0.4368, 0.1301, 0.1706], ["Ti", "4e", 0.2843, 0.7059, 0.9767], ["Se", "4e", 0.0223, 0.2211, 0.0894], ["Se", "4e", 0.173, 0.5283, 0.4138], ["Se", "4e", 0.26, 0.5016, 0.0966], ["Se", "4e", 0.277, 0.6095, 0.8013], ["Se", "4e", 0.4417, 0.2009, 0.9082]], "relaxed_in": "r²SCAN+rVV10", "before_relaxation": {"source": "a guess, made by putting other elements into another crystal's structure, and relaxing or resizing it with learned potentials", "space_group": "P2_1/c", "cell": {"a": 8.969, "b": 8.948, "c": 12.758, "beta": 113.73}, "sites": [["Ba", "4e", 0.0407, 0.1585, 0.3487], ["Ba", "4e", 0.4375, 0.1298, 0.1731], ["Ti", "4e", 0.2843, 0.7085, 0.9751], ["Se", "4e", 0.0222, 0.2201, 0.0908], ["Se", "4e", 0.1717, 0.5272, 0.4136], ["Se", "4e", 0.2603, 0.5045, 0.0957], ["Se", "4e", 0.2745, 0.6137, 0.7989], ["Se", "4e", 0.4427, 0.2002, 0.91]]}}, "notes_on_the_results": {"notes": ["Through its 9 Se, Ba1 shares faces with 2 Ba and 1 Ti, edges with 4 Ba and 2 Ti, and corners with 8 Ba and 2 Ti. Through its 9 Se, Ba2 shares faces with 4 Ba, edges with 2 Ba and 3 Ti, and corners with 8 Ba and 3 Ti. Through its 5 Se, Ti shares a face with 1 Ba, edges with 5 Ba, and corners with 5 Ba.", "The relaxed crystal is itself among the listed phases, one built by analogy with a form of Ba₂SnSe₅.", "No moments survive from a start with parallel spins.", "The band gap is indirect, from a point near k = (0.46, 0, −0.35) to a point near k = (0, 0.33, 0). The least direct gap lies at a point near k = (0.43, 0, −0.37). Here k is in the reciprocal axes of the conventional cell."], "on_the_method": {"known_error": "On compounds with a large volume per atom in our tests, it missed measured formation enthalpies by 0.06 eV per atom and volumes by 1.7% on average. Its competing phases and elements may have used any of our builds. Put on one zero, their energies agreed within 0.13 meV per atom in nine of ten, but about one magnetic run in fifty ended in another state."}}, "run_times": {"relaxation_and_ground_state": ["The learned potential PET-MAD, first guess at the structure, which DFT may not use (32 atoms): 18 s on 4 vCPUs (AMD EPYC).", "r²SCAN+rVV10 single point, 2 runs (32 atoms): 22 s (12 k-points, spin-polarised) and 27 s (48 k-points) on 16 vCPUs (AMD EPYC).", "r²SCAN+rVV10 relaxation (32 atoms, 12 k-points, 6 steps): 15 s on 16 vCPUs (AMD EPYC).", "r²SCAN+rVV10 single point with band energies, 3 runs (32 atoms, 12 k-points): from 24 s (bands at 29 k-points) to 54 s (bands at 45 k-points) on 16 vCPUs (AMD EPYC), summing to 1.9 min.", "Together these used 48 vCPU-minutes."]}}